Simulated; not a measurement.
{"formula": "Ba4CeMn3O12", "space_group": "R-3m", "property": "altermagnetism and spin splitting", "method": {"name": "r²SCAN+U (U = 1 eV on Ce and 1.7 eV on Mn)", "program": "dft", "known_error": "Its classing of a given order agreed with a second analysis for all 137 antiferromagnets in our tests, so it is as sure as the calculated order and structure."}, "notes": ["These values belong to the calculated collinear order, which may well not be the real one, and another order would have others.", "In the calculated order, spins are opposed in all of the Mn1–Mn2 pairs at 2.50 Å. An element's sites are numbered as they come in the structure. The real crystal's pattern can be another.", "The remaining notes are on the crystal's structure and ground state.", "In our tests on oxides, the gap in r²SCAN with a U missed measured ones by 0.5 eV on average, and was about as often too wide as too narrow.", "r²SCAN+U can choose the wrong magnetic order, or give one to a crystal that really has none."], "values": {"is_altermagnet": false, "largest_spin_moment_within_a_sphere_μB": 2.55}, "structure": {"cell": {"a": 5.815, "c": 28.768}, "sites": [["Ba", "6c", 0, 0, 0.1311], ["Ba", "6c", 0, 0, 0.2816], ["Ce", "3a", 0, 0, 0], ["Mn", "3b", 0, 0, 0.5], ["Mn", "6c", 0, 0, 0.4133], ["O", "18h", 0.1463, 0.8537, 0.4581], ["O", "18h", 0.1558, 0.8442, 0.6218]], "relaxed_in": "r²SCAN+U (U = 1 eV on Ce and 1.7 eV on Mn)", "starting_structure": "a measured one from the Crystallography Open Database"}, "ground_state": {"method": "r²SCAN+U", "program": "dft", "energy_above_hull_meV_per_atom": 0, "magnetic_order": "antiferromagnetic"}, "notes_on_the_results": {"notes": ["It isn't an altermagnet, since a translation takes one spin's atoms to the other's, which makes the two spins' bands the same at every k-point. None of the orders that were searched is one."]}}